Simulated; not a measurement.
{"formula": "Sr3Mn2O6", "space_group": "I4/mmm", "property": "magnetic ground state among collinear orders", "method": {"name": "r²SCAN+U (U = 1.7 eV on Mn)", "program": "dft", "known_error": "On oxides and halides with a U in our tests, it told rightly whether a magnet has a net moment or is an antiferromagnet in 158 of 184, missed measured ordered moments by 0.3 μB on average, and gave an order to 10 of 11 that really have none. Its competing phases and elements may have used any of our builds. Put on one zero, their energies agreed within 0.13 meV per atom in nine of ten, but about one magnetic run in fifty ended in another state."}, "notes": ["The moments are spins alone, and a site's is that within a sphere whose radius is about 0.4 of its atom's shortest bond.", "A label such as O1 counts that element's sites, in the structure's order.", "In our tests on oxides, the gap in r²SCAN with a U missed measured ones by 0.5 eV on average, and was about as often too wide as too narrow."], "caution": "Some of these results are doubtful; see the notes after them.", "structure": {"cell": {"a": 3.807, "c": 20.427}, "sites": [["Sr", "2a", 0, 0, 0], ["Sr", "4e", 0, 0, 0.1843], ["Mn", "4e", 0, 0, 0.4029], ["O", "4e", 0, 0, 0.3045], ["O", "8g", 0, 0.5, 0.0839]], "relaxed_in": "r²SCAN+U (U = 1.7 eV on Mn)", "starting_structure": "a calculated one from the Alexandria database"}, "values": {"magnetic_order": "antiferromagnetic", "kind_of_order_is_decided_in_this_method": true, "net_moment_μB_per_formula_unit": 0.0, "site_moments_μB": {"Mn": [3.11, -3.11], "O1": [0.13, -0.13]}, "list_of_orders": [{"order": "the ground state's order (spins opposed in all of the Mn–Mn pairs at 3.83 Å, all at 4.02 Å and 3/4 at 6.75 Å)", "energy_meV_per_magnetic_atom": -20}, {"order": "spins opposed in none of the Mn–Mn pairs at 3.83 Å, all at 4.02 Å and half at 6.75 Å", "energy_meV_per_magnetic_atom": -19.8}, {"order": "spins opposed in half of the Mn–Mn pairs at 3.83 Å, all at 4.02 Å and 1/4 at 6.75 Å", "energy_meV_per_magnetic_atom": -18.4}, {"order": "spins opposed in none of the Mn–Mn pairs at 3.83 Å, all at 4.02 Å and all at 6.75 Å", "energy_meV_per_magnetic_atom": -16.4}, {"order": "parallel spins", "energy_meV_per_magnetic_atom": 0}]}, "ground_state": {"method": "r²SCAN+U", "program": "dft", "energy_above_hull_meV_per_atom": 27}, "notes_on_the_results": {"notes": ["By their coarse meshes of k-points, the list's energies can be several meV off.", "Another structure of this formula, one built by analogy with a form of Sr₃Co₂O₆, in space group R-3c, lies 23 meV per atom below the crystal.", "Spins are opposed in all of the Mn–Mn pairs at 3.81 Å and in all at 3.97 Å. The pairs that O bridges at over 140° are Mn–O–Mn at 3.81 Å (164°), all opposed.", "This is the lowest state found from eight collinear starts. The list's distances and energies, per Mn, are from rougher runs with fewer k-points, on the structure relaxed from parallel spins. With the two compared states relaxed and with the full k-points, this state lies 34 meV per Mn below parallel spins. In rougher runs, whose k-points may differ, another magnetic order lies only 1.7 meV per Mn above the one that is given, and has a gap in r²SCAN+U that is about 0.8 eV narrower. The list leaves out further states, from −7.8 up. In the list, the states at −19.8, −16.4 and 0 are metals.", "The electrons with a U may settle in several states, and this is the lowest that a search found in this cell."]}}